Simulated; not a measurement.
{"formula": "Zr2N2Se", "space_group": "P6_3/mmc", "property": "band gap under pressure", "method": {"name": "r²SCAN, from cells of slightly less and more volume with the shape and atoms relaxed, at 0 K", "program": "dft", "known_error": "In our tests of r²SCAN on nine mostly stiff crystals without moments, the gap's dE/d ln V was on average 1.0 eV from the measured one and its dE/dP 7 meV per GPa, though a soft crystal's error per GPa can be many times that."}, "caution": "Some of these results are doubtful; see the notes after them.", "values": {"gap_slope_with_pressure_meV_per_GPa": 0.0, "gap_slope_with_log_volume_eV": 0.0, "least_direct_gap_slope_with_log_volume_eV": -0.98, "hydrostatic_bulk_modulus_GPa": 160}, "structure": {"cell": {"a": 3.653, "c": 13.259}, "sites": [["Zr", "4f", "1/3", "2/3", 0.0982], ["N", "4f", "1/3", "2/3", 0.5658], ["Se", "2b", 0, 0, 0.25]], "relaxed_in": "r²SCAN", "starting_structure": "a calculated one from the Materials Project"}, "ground_state": {"method": "r²SCAN", "program": "dft", "energy_above_hull_meV_per_atom": 0, "band_gap_eV": 0.67, "magnetic_order": "none"}, "notes_on_the_results": {"notes": ["With 2% less and more volume (steps of 0.02 in ln V), and the shape and atoms relaxed, the pressure changes by +3.34 and −3.05 GPa, which is a bulk modulus of 160 GPa. Each 1% of volume changes a by 0.31% and c by 0.38%.", "The r²SCAN gap changes by 0 meV when squeezed and by 0 meV when stretched, so dE/d ln V is 0.00 eV and dE/dP is 0.0 meV per GPa.", "The least direct gap changes by +18 meV when squeezed and by −21 meV when stretched, so its dE/d ln V is −0.98 eV and its dE/dP is 6.1 meV per GPa.", "A slope of under 1 eV in the volume is within the method's error, so even its sign is unsure.", "The remaining notes are on the crystal's structure and ground state.", "Learned potentials relaxed some other structures of this formula and put them higher, and DFT didn't calculate them, so one may still be lower.", "At its size, the gap in r²SCAN is typically 20 to 40% too narrow, by our tests, and can be under half the real one."]}, "run_times": {"this_property": ["r²SCAN relaxation in a fixed cell, 5 runs (10 atoms, 300 k-points): from 11 s (1 step) to 25 s (4 steps) on 4 vCPUs (AMD EPYC), summing to 97 s.", "r²SCAN single point with band energies, 3 runs (10 atoms, 243 k-points, bands at 40 k-points): 10 to 11 s each on 4 vCPUs (AMD EPYC), summing to 32 s.", "Together these used 8.6 vCPU-minutes."]}}